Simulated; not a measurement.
{"formula": "Cs4FeO3", "space_group": "P-1", "property": "refractive index and optical absorption", "method": {"name": "r²SCAN+U+rVV10 by independent particles, moved to HSE06's gap, without excitons, local fields, phonons or spin–orbit coupling", "program": "dft", "known_error": "We have no test on magnets, and in our tests on 54 other crystals with direct gaps over 1.2 eV, it missed the refractive index measured below the gap by 3% on average."}, "notes": ["Those differ slightly, which adds to the error of any difference between the runs, and can by itself fail a check.", "In a magnet one shift for all transitions is crude, and those within an ion's own shell, which colour many such crystals, are missing.", "The onsets share the error of HSE06's gap. In our tests on 44 magnetic insulators of 3d metals, HSE06 missed the measured gap, mostly an edge of absorption, by 0.7 eV on average, and was usually too wide.", "The remaining notes are on the crystal's structure and ground state.", "In our tests on oxides, the gap in r²SCAN with a U missed measured ones by 0.5 eV on average, and was about as often too wide as too narrow.", "r²SCAN+U+rVV10 can choose the wrong magnetic order, or give one to a crystal that really has none."], "structure": {"cell": {"a": 7.01, "b": 7.041, "c": 9.848, "alpha": 80.99, "beta": 71.12, "gamma": 64.21}, "sites": [["Cs", "2i", 0.0193, 0.2579, 0.4069], ["Cs", "2i", 0.207, 0.2025, 0.0099], ["Cs", "2i", 0.2661, 0.6498, 0.1477], ["Cs", "2i", 0.4442, 0.2134, 0.6191], ["Fe", "2i", 0.3136, 0.7965, 0.7638], ["O", "2i", 0.1309, 0.0193, 0.6666], ["O", "2i", 0.2664, 0.551, 0.8271], ["O", "2i", 0.4471, 0.1769, 0.206]], "relaxed_in": "r²SCAN+U+rVV10 (U = 2.5 eV on Fe)", "starting_structure": "a calculated one from the Materials Project"}, "values": {"refractive_index_at_long_wavelengths": 1.93, "electronic_permittivity": 3.71, "refractive_index_at_589_nm": 2.02, "refractive_index_at_589_nm_by_polarisation": {"at 56° from a": 1.98, "at 35° from c": 2.03, "at 40° from a": 2.04}, "birefringence_at_long_wavelengths": 0.039, "birefringence_at_589_nm": 0.058, "abbe_number": null, "onset_of_direct_absorption_at_1_per_μm_eV": 2.71, "onset_above_band_gap_eV": 0.23, "onset_of_direct_absorption_at_10_per_μm_eV": 3.29, "direct_absorption_at_589_nm_per_μm": 0, "efficiency_of_an_ideal_solar_cell_0.5_μm_thick_by_direct_absorption_percent": 8.0}, "ground_state": {"method": "r²SCAN+U+rVV10", "program": "dft", "energy_above_hull_meV_per_atom": 0, "magnetic_order": "antiferromagnetic"}, "notes_on_the_results": {"notes": ["Every transition is moved up by 0.52 eV, which makes the least direct gap 2.55 eV, as in HSE06. The band gap in HSE06 is 2.49 eV, and without phonons nothing is absorbed between the two.", "The transition across r²SCAN+U+rVV10's least direct gap is weak: its Kane energy 2|p|²/m is 0.19 eV, as a mean over polarisations. The first transition at that point whose mean Kane energy is 1 eV or more lies 2.04 eV higher.", "Some polarisation reaches 1 per μm at 2.62 eV, and at 3.04 eV all of them do, a spread of 0.42 eV. The first polarisation lies at 38° from a and the last at 48° from c, 84° apart.", "Up to 10 eV, the mean ε₂, smoothed, has peaks of 1.5 at 3.4 eV and 3.5 at 6.2 eV.", "The mean index rises by 0.1046 from 656 to 486 nm, for an Abbe number of 9.7, which doesn't count, since the crystal absorbs at or near those wavelengths.", "Sunlight (AM1.5G) offers 6.3 mA/cm² above the band gap of 2.49 eV, of which a film 500 nm thick on a mirror, with no reflection at its front, absorbs 4.0 by direct transitions. With only the radiative loss of a perfect absorber with that gap, a film's efficiency would be 8.0%."]}, "run_times": {"this_property": ["HSE06 single point with band energies (32 atoms, 12 k-points, bands at 6 k-points, spin-polarised): 86 s on 32 vCPUs (AMD EPYC).", "PBEsol+U single point, 2 runs (32 atoms, 4 k-points, spin-polarised): 19 to 26 s each on 4 vCPUs (AMD EPYC).", "PBEsol+U search for the lowest filling of the orbitals (32 atoms, 4 k-points, spin-polarised, light settings): 22 s on 4 vCPUs (AMD EPYC).", "HSE06 single point with band energies (32 atoms, 12 k-points, bands at 6 k-points, spin-polarised): 17 min on 32 vCPUs (AMD EPYC).", "r²SCAN+U+rVV10 single point with independent-particle optics, 2 runs (32 atoms, 60 k-points, spin-polarised): 3.4 min (1 k-point for the optics, 76 empty bands) and 86 min (169 empty bands) on 16 vCPUs (AMD EPYC).", "Together these used 34 vCPU-hours."]}}